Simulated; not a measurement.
{"formula": "Y2PdPt9", "space_group": "P4/mmm", "property": "orbital make-up of the electronic states", "method": {"name": "r²SCAN, with Löwdin's projections of the states", "program": "our DFT code", "known_error": "In our tests on 61 crystals, our DFT code and VASP agreed within 0.05 eV on a centre and 1 point on a share nine times in ten, but another choice of orbitals often changes a share by 10 to 60% of itself, and typically moves a centre by 0.1 eV, or by 0.3 for an early metal's d and 0.7 for a metal's p."}, "notes": ["Our DFT code projects the states on free atoms' orbitals, made orthogonal by Löwdin's method, and our own script averages over energy, so counts and shares are approximate.", "A shell's centre is the mean energy of the middle 80% of its filled states, over all its element's atoms, and its marks are the means around their 10% and 90% points. Its count includes its share of the bonds, so a formally empty shell has one too.", "Energies are from the Fermi level, and states are counted down to −12 eV, or −17 for Y 4d. A shell may have gaps between its marks, so its centre is a mean and needn't be a level. Weight in a distant band can pull a mark far out, and the centre too.", "Densities of states are of both spins, and are converged to about 5%, except beside narrow peaks and in dips. Those at the Fermi level are averaged over about 0.1 eV, so beside a steep edge they take in its tail.", "The rest of the states lies in shells that aren't named, such as most elements' outer s, or in no orbital, as between the atoms. Most metals' empty p shells aren't projected on, so their neighbours' counts and shares take in part of that weight.", "The d shell of Y is wide enough to take in part of the neighbours' states, so its weight in the filled states and at the Fermi level can be too high.", "These states are calculated without spin–orbit coupling, which would split Pt 5d."], "values": {"filled_shells": {"Y 4d": {"electrons_per_atom": 2.2, "centre_eV": -3.54, "lower_mark_eV": -5.8, "upper_mark_eV": -1.0}, "Pd 4d": {"electrons_per_atom": 9.3, "centre_eV": -2.53, "lower_mark_eV": -5.2, "upper_mark_eV": -0.5}, "Pt 5d": {"electrons_per_atom": 9.0, "centre_eV": -3.14, "lower_mark_eV": -5.3, "upper_mark_eV": -0.9}}, "states_at_the_fermi_level_per_eV_per_atom": 0.99, "mean_states_per_eV_per_atom_in_ranges_from_the_fermi_level": {"−1.5 to 0 eV": 1.06, "−0.3 to 0 eV": 0.99, "0 to 0.3 eV": 0.77, "0 to 1.5 eV": 0.33}, "shares_at_the_fermi_level_percent": {"Pt 5d": 76, "Pd 4d": 9, "Y 4d": 5, "the rest": 10}, "states_at_the_fermi_level_per_eV_per_atom_of_its_element": {"Y 4d": 0.27, "Pd 4d": 1.09, "Pt 5d": 1.01}}, "structure": {"cell": {"a": 4.039, "c": 12.17}, "sites": [["Y", "2g", 0, 0, 0.329], ["Pd", "1a", 0, 0, 0], ["Pt", "1c", 0.5, 0.5, 0], ["Pt", "2e", 0, 0.5, 0.5], ["Pt", "2h", 0.5, 0.5, 0.3295], ["Pt", "4i", 0, 0.5, 0.1585]], "relaxed_in": "r²SCAN", "starting_structure": "a calculated one from the Alexandria database"}, "ground_state": {"method": "r²SCAN", "program": "our DFT code", "energy_above_hull_meV_per_atom": 56, "magnetic_order": "none"}, "notes_on_the_results": {"notes": ["Within 1.5 eV of the Fermi level the density of states, per eV and atom and averaged over about 0.1 eV, is highest (1.20) at the lower end of that range. Within 1.5 eV of the Fermi level it is lowest (0.048) at +1.35 eV."]}, "run_times": {"this_property": ["Our DFT code, r²SCAN single point with density of states (12 atoms, 243 k-points, 1,536-point k-mesh for the density of states): 42 s on 16 vCPUs (Intel Xeon)."]}}